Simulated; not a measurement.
{"formula": "CaAu4In5", "space_group": "C2/m", "property": "plasma frequency and Fermi velocity", "method": {"name": "r²SCAN", "program": "The DFT code and BoltzTraP2 26.3.1", "known_error": "In our tests on 28 metals, its plasma frequencies missed the measured ones by 13% in the median and were mostly too high, most of all in the magnets Fe and FeSn, at 1.7 and 2.6 times the measured."}, "notes": ["BoltzTraP2 interpolated the bands from 5126 irreducible k-points. The sums over the Fermi surface are at 300 K, without spin–orbit coupling. The plasma frequency is Drude's, unscreened. All electrons are taken to have one mean free path λ, which isn't calculated. Correlations that make electrons heavier are left out."], "values": {"plasma_frequency_eV": 5.31, "rms_fermi_velocity_1e5_m_per_s": 8.42, "resistivity_times_mean_free_path_1e-16_ohm_m2": 16.0, "lowest_plasma_frequency_eV": 4.84, "highest_plasma_frequency_eV": 5.67, "resistivity_times_mean_free_path_along_best_axis_1e-16_ohm_m2": 14.7, "resistivity_times_mean_free_path_along_worst_axis_1e-16_ohm_m2": 18.5}, "structure": {"cell": {"a": 14.064, "b": 4.731, "c": 7.041, "beta": 94.5}, "sites": [["Ca", "2a", 0, 0, 0], ["Au", "4i", 0.1715, 0, 0.7525], ["Au", "4i", 0.4776, 0, 0.738], ["In", "2c", 0, 0, 0.5], ["In", "4i", 0.3205, 0, 0.4823], ["In", "4i", 0.3328, 0, 0.0121]], "relaxed_in": "r²SCAN", "starting_structure": "a calculated one from the Alexandria database"}, "ground_state": {"method": "r²SCAN", "program": "dft", "energy_above_hull_meV_per_atom": 80, "magnetic_order": "none"}, "notes_on_the_results": {"notes": ["The plasma frequency is 5.67 eV at 22° from the normal to the ab plane, 5.37 along b and 4.84 at 4° from [10−1], with a root mean square of 5.31. On their own k-mesh, these sums have 0.36 states per eV and atom at the Fermi level.", "The resistivity times λ is 14.7 × 10⁻¹⁶ Ω m² at 26° from the normal to the ab plane, 15.4 along b and 18.5 along [10−1], with a harmonic mean of 16.0."]}, "run_times": {"this_property": ["r²SCAN single point with band energies, 13 runs (10 atoms, 192 k-points): from 11 s (bands at 102 k-points) to 58 s (bands at 1,281 k-points) on 16 vCPUs, summing to 7.0 min.", "BoltzTraP2, band interpolation and Boltzmann transport, 4 runs (10 atoms, 6 bands): from 7 s (102 irreducible k-points) to 20 s (1,968 irreducible k-points) on 4 vCPUs (Intel Xeon), summing to 49 s.", "BoltzTraP2, band interpolation and Boltzmann transport (10 atoms, 6 bands, 5,126 irreducible k-points): 56 s on 32 vCPUs (AMD EPYC).", "Together these used 2.4 vCPU-hours."]}}